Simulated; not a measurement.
{"step": "Ni(dmap)2* → Ni(dmap)* + dmap*", "covered_by": "Si*, 20 in the cell, or 13.0 a nm²", "abbreviations": {"dmap": "1-dimethylamino-2-propoxide, C5H12NO"}, "face": "NiSi(111)", "about": "Part of a network of reactions for the thermal atomic layer deposition of NiSi on itself. The slab was cut from the crystal at rev-vdW-DF2's lattice (a = 5.156, b = 3.364, c = 5.600 Å), and is 8.2 Å thick, with its lowest 57% of atoms held and Ni and Si outermost. In rev-vdW-DF2 it had the lowest surface energy, by only 1 to 3%, of 39 endings of 9 low-index faces that aren't polar, each in its smallest cell, at chemical potentials midway between those of the film's equilibria with its two neighbouring solids. In rev-vdW-DF2's tests of this slab with Cl, CO and an adatom, a finer k-mesh than the energies' moved an energy of adsorption by up to 0.01 eV (0.8%), a wider cell (where the site was the same) by 0.009 eV (0.7%), and more held layers by 0.03 eV (2.3%), where the percentages are of those energies' mean size.", "method": "Plane-wave PAW DFT in our DFT code. rev-vdW-DF2 made the structures and vibrations, from starts that learned potentials proposed, and r²SCAN+rVV10, optB88-vdW and RPBE are single points on those structures. optB88-vdW is close kin to rev-vdW-DF2, so their agreement shows little. RPBE has no dispersion, so it binds large fragments too weakly, to the slab and to each other. A star marks what is adsorbed. Energies are electronic, with no zero-point energy unless they say so. PET-MAD ran with D3 dispersion. The slab is Ni56Si64, with its lowest 68 atoms held, in a cell of 1.54 nm² by 30 Å, with a dipole correction. Its k-mesh is 2×2 shifted for structures and 3×3 shifted for energies, which are extrapolated from a Gaussian smearing of 0.2 eV. Each energy had a search for lower electronic states. rev-vdW-DF2's also tested for a magnet, and the other methods have spin only where it found one. In a bond or a structure the slab's atoms are marked (s) and the layer's (l), and z is from the slab's highest atom under the layer alone. Atoms count as bonded within 1.22 times the sum of their covalent radii plus 0.1 Å, and hollows of different stacking aren't told apart. Wavenumbers are with the slab held still, so by the reduced mass the stretch of a bond to one of its atoms is too low, by up to about half where that atom is much the lighter. The layer is held still too, so the stretch of a heavy atom's bond to one of its light atoms can be several times too low. The layer serves as the surface. Its atoms stay near their places in the lowest arrangement found in which all touch the slab, and none of the slab's moves by over about 1.8 Å. Each energy is taken against that layer alone. Whatever the equation names is added to the whole layer. Whether such a layer would form, or last at a process's temperature, isn't tested here. Each reactant and product is at its lowest found, in a cell of its own with the whole layer. But Ni(dmap)2* was sought by landing the free molecule, so a lower form may lie behind a barrier. A path may pass through such a form, and the values still count from the given one.", "the_layer_alone_in_rev-vdW-DF2": {"copies_by_their_bonds": {"Si to 2 Si": 5, "Si to 1 Ni and 1 Si": 5, "Si to 1 Ni and 2 Si": 4, "Si to 2 Ni and 1 Si": 3, "Si to 1 Si": 2, "Si to 1 Ni and 3 Si": 1}, "contacts_of_bonding_length_between_copies": {"Si–Si": 28}}, "search": "The learned potential PET-MAD began 32 scans, and refined the lowest. DFT tried 2 of its lowest paths, and a lower one may exist. Moves between sites are taken to be faster than the step.", "known_errors": ["Against 15 barriers of small molecules on Ru, Rh, Ir and NiAl, derived from measurements (three are those of functionals that match molecular beams, one of them RPBE), the mean absolute error was 0.41 eV (46% of the mean size) in rev-vdW-DF2, 0.50 (55%) in r²SCAN+rVV10, 0.35 (39%) in optB88-vdW and 0.16 (18%) in RPBE. On average rev-vdW-DF2 put the 7 from the gas 0.56 eV (77%) too low, the 5 splittings on the surface 0.29 eV (31%) too low and the 3 recombinations 0.28 eV (22%) too high. In rev-vdW-DF2, 29 differences between them of over 0.2 eV (0.87 on average) were 58% off, and 86% had the right sign. So rev-vdW-DF2 missed our pass mark (0.2 eV and 25%, with differences under 50% off and 85% right in sign). RPBE met it. Trends between faces are barely tested. No measured case had a halogen, a precursor or a large ligand, or was on Mo or a silicide.", "In all 26 whole reactions that were checked against tabulated enthalpies (of metal halides, carbonyls and RuO₄), all four methods put the way from the gaseous precursor to the film too far uphill, by a mean 1.6 to 1.9 eV a molecule (47% to 57% of the mean size). Their spread doesn't show this error, and how it's shared among the steps is unknown.", "That check is of clean faces. Among spectators only two values were checked, water's binding among O on Ru and CO's barrier to burning among O on Rh (with 0.44 of a layer, against the measured 0.5), and the mean absolute error was 0.18 eV (20% of the mean size) in rev-vdW-DF2, 0.33 (37%) in r²SCAN+rVV10, 0.18 (21%) in optB88-vdW and 0.27 (30%) in RPBE. These are too few for a pass.", "A lower arrangement may exist. A fragment that is no step's reactant has seldom had such a start.", "Of 161 random states and tops on covered faces, a search twice as long from another seed found one lower by over 0.1 eV for 29 (18%), by 1.12 eV at most, and only a higher one for 25. It found one for 1 of the 2 that had none.", "In 14 random cases with no spin in the narrower cells, VASP's r²SCAN+rVV10 gave the saddles' heights over their two ends within 0.008 eV of this program's on average (1.0% of their mean size), and 0.04 eV at worst."], "outcome": "The top is a saddle that was converged on DFT's forces, with a negative curvature along its mode. DFT relaxations from its two sides gave the structures before and after it. Those could stop at 0.05 eV/Å, so either may be a shelf and no true minimum.", "top_above_the_reactants_eV": {"covered": {"rev-vdW-DF2": 0.11, "r²SCAN+rVV10": 0.18, "optB88-vdW": 0.07, "RPBE": 0.35, "range": "0.28 eV, 158% of their mean size (0.11 eV without RPBE)"}, "clean": {"rev-vdW-DF2": 0.27, "r²SCAN+rVV10": 0.39, "optB88-vdW": 0.23, "RPBE": 0.17}}, "top_above_the_free_molecule_eV": {"covered": {"r²SCAN+rVV10": -1.71, "optB88-vdW": -1.92, "RPBE": 0.1, "signs": "differ, but only by RPBE's"}, "clean": {"rev-vdW-DF2": -4.44, "r²SCAN+rVV10": -4.68, "optB88-vdW": -4.63, "RPBE": -2.55}}, "top_above_the_products_eV": {"covered": {"rev-vdW-DF2": 3.63, "r²SCAN+rVV10": 3.93, "optB88-vdW": 3.51, "RPBE": 3.54, "range": "0.42 eV, 11% of their mean size (0.42 eV without RPBE)"}, "clean": {"rev-vdW-DF2": 1.43, "r²SCAN+rVV10": 1.64, "optB88-vdW": 1.31, "RPBE": 1.2}}, "reaction_energy_eV": {"covered": {"r²SCAN+rVV10": -3.75, "optB88-vdW": -3.43, "RPBE": -3.19, "signs": "agree"}, "clean": {"rev-vdW-DF2": -1.16, "r²SCAN+rVV10": -1.25, "optB88-vdW": -1.07, "RPBE": -1.03}}, "rise_of_the_top_from_the_clean_face_eV": {"r²SCAN+rVV10": 2.97, "optB88-vdW": 2.71, "RPBE": 2.66, "signs": "agree"}, "rates": {"about": "By transition-state theory, at kT/h over the highest in free energy of the top and the two sides, with no tunnelling, diffusion or count of equivalent paths. Where two fragments meet, a constant is per site, and is to be multiplied by both coverages. The adsorbate's atoms vibrate harmonically on a rigid slab, with imaginary modes and those under 50 cm⁻¹ raised to that, which understates the entropy of what is loosely bound. They leave out the layer's own vibrations and the entropy of its arrangements.", "°C": [200, 300, 400], "forward": {"rev-vdW-DF2_zero_point_change_to_the_top_eV": -0.06, "rev-vdW-DF2_prefactor_over_the_top_at_300_°C_per_s": "2.6e+12", "log10_rate_constant_per_s": {"rev-vdW-DF2": [11.8, 12.0, 12.1], "r²SCAN+rVV10": [11.1, 11.4, 11.5], "optB88-vdW": [12.2, 12.3, 12.3], "RPBE": [9.2, 9.8, 10.2], "range": [3.0, 2.5, 2.1], "range_without_RPBE": [1.1, 0.9, 0.8]}}, "backward": {"rev-vdW-DF2_zero_point_change_to_the_top_eV": -0.05, "rev-vdW-DF2_prefactor_over_the_top_at_300_°C_per_s": "7.9e+12", "log10_rate_constant_per_s": {"rev-vdW-DF2": [-25.3, -18.6, -13.9], "r²SCAN+rVV10": [-28.5, -21.2, -16.2], "optB88-vdW": [-24.0, -17.5, -13.0], "RPBE": [-24.3, -17.8, -13.2], "range": [4.5, 3.7, 3.2], "range_without_RPBE": [4.5, 3.7, 3.2]}}, "from_the_gas": {"about": "Of an ideal gas that is trapped at every collision, and then either leaves or takes this step, on 15 sites a nm².", "collisions_per_site_and_s_at_10_Pa": [5000.0, 4500.0, 4200.0], "log10_chance_per_collision": {"rev-vdW-DF2": [0.0, 0.0, 0.0], "r²SCAN+rVV10": [0.0, 0.0, 0.0], "optB88-vdW": [0.0, 0.0, 0.0], "RPBE": [-7.4, -7.0, -6.8], "range": [7.4, 7.0, 6.8], "range_without_RPBE": [0.0, 0.0, 0.0]}}}, "in_rev-vdW-DF2": {"apart": {"Ni(dmap)2*": "O to 1 Si", "Ni(dmap)*": "Ni to 4 Si; O to 1 Si", "dmap*": "O to 1 Si; N to 1 Si"}, "along_the_path": {"before": {"eV_against_the_top_on_the_structures_mesh": -0.09, "parting_Ni1–N12_Å": 1.97, "bonded": "O to 1 Si"}, "top": {"eV_against_the_top_on_the_structures_mesh": 0.0, "parting_Ni1–N12_Å": 2.04, "bonded": "O to 1 Si"}, "after": {"eV_against_the_top_on_the_structures_mesh": -2.84, "parting_Ni1–N12_Å": 4.83, "bonded": "Ni to 4 Si; O to 1 Si (×2)"}}, "at_the_top": {"bonds_to_the_slab_Å": {"O8–Si(l)": [1.77]}, "own_bonds_Å": {"C2–C6": 1.51, "Ni1–O8": 1.98, "C6–O8": 1.46, "C6–C9": 1.52, "Ni1–N12": 2.04, "C9–N12": 1.48, "N12–C13": 1.47, "N12–C17": 1.48, "C21–C25": 1.52, "Ni1–O27": 1.83, "C25–O27": 1.41, "C25–C28": 1.52, "Ni1–N31": 2.03, "C28–N31": 1.49, "N31–C32": 1.48, "N31–C36": 1.47}, "bader_charge_e": -0.3, "bader_charges_e": {"Ni1": 0.79, "C2": 0.02, "C6": 0.43, "O8": -1.27, "C9": 0.3, "N12": -0.92, "C13": 0.29, "C17": 0.31, "C21": 0.02, "C25": 0.56, "O27": -1.0, "C28": 0.28, "N31": -0.93, "C32": 0.3, "C36": 0.28}, "work_function_eV": {"the_layer_alone": 4.51, "with_it": 3.02}, "moment_of_the_cell_μB": 0.27, "wavenumbers_cm-1": "53i 37 44 57 74 76 91 99 121 148 162 164 174 189 203 208 215 220 237 247 264 273 279 288 309 316 341 354 388 406 430 464 469 474 489 511 526 591 630 815 820 824 847 903 904 913 919 976 992 1000 1004 1027 1059 1066 1067 1078 1083 1117 1117 1152 1152 1169 1179 1228 1231 1246 1255 1290 1296 1306 1319 1343 1351 1354 1362 1379 1380 1402 1405 1415 1418 1421 1422 1423 1427 1432 1436 1437 1439 1440 1446 1449 1451 2737 2879 2883 2884 2887 2889 2891 2900 2933 2937 2957 2970 2971 2996 2997 3001 3005 3009 3010 3015 3017 3040 3045 3053"}}, "notes": ["Ni(dmap)2* is bound differently on the clean face (Ni to 2 Ni and 3 Si; O to 1 Si (×2)), so the two faces' values are of unlike states.", "Ni(dmap)2* is taken as it lands from the gas, with no full bond from its Ni to the slab. A form with one may be much lower, and may be the one in which it lands on another face.", "Some of the clean face's values are from a cell of another width.", "The two faces' tops are bound in unlike ways, so their difference includes a change of path."], "doubts": ["Some of these results are doubtful; see the notes after them."], "notes_on_the_results": {"doubts": ["In rev-vdW-DF2 1 of 6 starts of Ni(dmap)2* on the clean face didn't stay as they were. The lowest of those became Ni(dmap)* + dmap*, 0.53 eV above the given state, which may be short-lived.", "Ni(dmap)* moves an atom of the slab or the layer by 0.88 Å, so it doesn't simply lie on the face as that was cut."]}, "run_times": ["a search for a fragment's layers with the learned potential PET-MAD (148 atoms): 4,664 s on 16 vCPUs (AMD EPYC).", "anneals by molecular dynamics, and relaxations with a learned potential, and not DFT (140 atoms): 184 s on one shared H100.", "relaxations with a learned potential, and not DFT (140 atoms): 2 s on one shared H100.", "rev-vdW-DF2 relaxation of a slab in our DFT code, 5 runs (140 atoms): 226 to 375 s each on 16 vCPUs (AMD EPYC, Intel Xeon).", "rev-vdW-DF2 single point on a slab in our DFT code, with a search for lower electronic states, 3 runs (140 atoms): 132 to 798 s each on 16 vCPUs (AMD EPYC, Intel Xeon).", "a search for a fragment's poses with the learned potential PET-MAD (179 atoms): 2,023 s on 16 vCPUs (AMD EPYC).", "a search for a step's saddles with the learned potential PET-MAD (179 atoms): 5,938 s on 16 vCPUs (AMD EPYC).", "rev-vdW-DF2 search for a saddle and its ends in our DFT code, with the learned potential PET-MAD choosing the steps (179 atoms): 7,086 s on 16 vCPUs (Intel Xeon).", "r²SCAN+rVV10 single point on a slab in our DFT code, with a search for lower electronic states (140 atoms): 578 s on 16 vCPUs (Intel Xeon).", "optB88-vdW single point on a slab in our DFT code, with a search for lower electronic states (140 atoms): 92 s on 16 vCPUs (AMD EPYC).", "RPBE single point on a slab in our DFT code, with a search for lower electronic states (140 atoms): 105 s on 16 vCPUs (Intel Xeon).", "rev-vdW-DF2 single point on a slab in our DFT code, with a search for lower electronic states (179 atoms): 645 s on 32 vCPUs (AMD EPYC).", "r²SCAN+rVV10 single point on a slab in our DFT code, with a search for lower electronic states (179 atoms): 3,679 s on 32 vCPUs (Intel Xeon).", "optB88-vdW single point on a slab in our DFT code, with a search for lower electronic states (179 atoms): 553 s on 32 vCPUs (Intel Xeon).", "RPBE single point on a slab in our DFT code, with a search for lower electronic states (179 atoms): 376 s on 32 vCPUs (AMD EPYC).", "rev-vdW-DF2 force constants of an adsorbate by finite differences in our DFT code, 7 runs (179 atoms): 1,875 to 8,549 s each on 16 vCPUs (AMD EPYC, Intel Xeon)."]}